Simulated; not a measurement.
{"formula": "ScTaP", "space_group": "Pnma", "property": "electric field gradients and quadrupole couplings", "method": {"name": "r²SCAN", "program": "dft", "known_error": "In our tests on 74 crystals, 83 quadrupole couplings of various elements lay typically 10% from the measured ones, and within 25% four times in five, though small ones can be far off."}, "notes": ["The gradients are for atoms at rest. Vzz is the tensor's principal value of largest size. A coupling is the size of eQVzz/h, for the isotope's tabulated quadrupole moment Q (Stone, IAEA, INDC(NDS)-0833, 2021).", "Spin–orbit coupling is left out, which can move the gradients at and beside Ta. In our tests it moved some heavy elements' by next to nothing, and Bi's in Bi₂Se₃ by over half."], "caution": "Some of these results are doubtful; see the notes after them.", "structure": {"cell": {"a": 6.903, "b": 3.567, "c": 8.253}, "sites": [["Sc", "4c", 0.0354, 0.25, 0.1639], ["Ta", "4c", 0.135, 0.25, 0.5565], ["P", "4c", 0.2614, 0.25, 0.8557]], "relaxed_in": "r²SCAN", "starting_structure": "a calculated one from the Alexandria database"}, "values": {"sites": {"Sc": {"Vzz_1e21_V_per_m2": 0.64, "asymmetry": 0.84, "Vzz_axis": "at 44° to its shortest bond (to P)", "isotope": "45Sc", "quadrupole_coupling_size_MHz": 3.42, "highest_NQR_line_MHz": 0.677}, "Ta": {"Vzz_1e21_V_per_m2": -7.92, "asymmetry": 0.15, "isotope": "181Ta", "quadrupole_coupling_size_MHz": 607, "highest_NQR_line_MHz": 130}, "P": {"Vzz_1e21_V_per_m2": 2.15, "asymmetry": 0.31}}}, "ground_state": {"method": "r²SCAN", "program": "dft", "energy_above_hull_meV_per_atom": 47, "magnetic_order": "none"}, "notes_on_the_results": {"notes": ["At Ta and P, a coarser mesh of k-points may change the gradient by up to a quarter, or by 0.04 × 10²¹ V/m² where it is small.", "Where the asymmetry is near 1, Vzz's sign and axis say little."]}, "run_times": {"this_property": ["r²SCAN single point with electric field gradients (12 atoms, 910 k-points): 14 s on 16 vCPUs (AMD EPYC).", "r²SCAN single point with electric field gradients (12 atoms, 420 k-points): 20 s on 4 vCPUs (AMD EPYC).", "Together these used 5.1 vCPU-minutes."]}}